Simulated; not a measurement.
{"formula": "Nb3Co5", "space_group": "Cmmm", "property": "magnetic ground state among collinear orders", "method": {"name": "r²SCAN", "program": "dft", "known_error": "On metals of V to Ni other than oxides and halides in our tests, it told rightly whether a magnet has a net moment or is an antiferromagnet in 82 of 96, made strong magnets' net moments 14% too large on average, and gave moments to 13 of 22 that have no magnetic order. Its competing phases and elements may have used any of our builds. Put on one zero, their energies agreed within 0.13 meV per atom in nine of ten, but about one magnetic run in fifty ended in another state."}, "notes": ["The moments are spins alone, and a site's is that within a sphere whose radius is about 0.4 of its atom's shortest bond.", "A label such as Nb1 counts that element's sites, in the structure's order.", "The polarisation is averaged over about 0.1 eV.", "Moments that are too large can reverse the polarisation's sign, as they do in iron.", "r²SCAN puts the magnetic metals Cr, Fe and Co too low in energy beside many of their compounds, so one that has been made can seem unstable, most of all where that element is among its competing phases.", "In our tests r²SCAN made most magnetic metals' net moments too large, a few by over half. A weak moment can be several times too large, and even a large one may not be real."], "caution": "Some of these results are doubtful; see the notes after them.", "values": {"magnetic_order": "ferrimagnetic", "kind_of_order_is_decided_in_this_method": false, "net_moment_μB_per_formula_unit": 4.86, "magnetisation_T": 0.52, "site_moments_μB": {"Nb1": 0.03, "Co1": 1.78, "Co2": 1.65, "Co3": [0.98, -0.89]}, "spin_polarisation_at_fermi_level_percent": 33, "list_of_orders": [{"order": "the ground state's order (spins opposed in none of the Co1–Co2 pairs at 2.55 Å, all of the Co3–Co3 pairs at 2.64 Å, half of the Co1–Co3 pairs at 2.83 Å and half of the Co2–Co3 pairs at 2.92 Å)", "energy_meV_per_magnetic_atom": -5.1}, {"order": "parallel spins", "energy_meV_per_magnetic_atom": 0}, {"order": "spins opposed in half of the Co1–Co2 pairs at 2.55 Å, all of the Co3–Co3 pairs at 2.64 Å, half of the Co1–Co3 pairs at 2.83 Å and none of the Co2–Co3 pairs at 2.92 Å", "energy_meV_per_magnetic_atom": 0.1}, {"order": "spins opposed in all of the Co1–Co2 pairs at 2.55 Å, none of the Co3–Co3 pairs at 2.64 Å, all of the Co1–Co3 pairs at 2.83 Å and none of the Co2–Co3 pairs at 2.92 Å", "energy_meV_per_magnetic_atom": 23}]}, "structure": {"cell": {"a": 6.392, "b": 7.974, "c": 4.251}, "sites": [["Nb", "2a", 0, 0, 0], ["Nb", "4j", 0, 0.2905, 0.5], ["Co", "2b", 0.5, 0, 0], ["Co", "4e", 0.25, 0.25, 0], ["Co", "4h", 0.2084, 0, 0.5]], "relaxed_in": "r²SCAN", "starting_structure": "a guess, made by putting other elements into a known structure and scaling its cell"}, "ground_state": {"method": "r²SCAN", "program": "dft", "energy_above_hull_meV_per_atom": 65}, "notes_on_the_results": {"notes": ["By their coarse meshes of k-points, the list's energies can be several meV off.", "The crystal's relaxation moved far from the starting structure.", "The magnetic order is undecided, since the lowest states are too close to rank with confidence. One of them has opposed spins and no net moment, and the values are for another. Spins are parallel out to 2.55 Å, and opposed in all of the Co3–Co3 pairs at 2.66 Å and in half of the Co1–Co3 pairs at 2.83 Å.", "This is the lowest state found from 28 collinear starts. The list's distances and energies, per Co, are from rougher runs with fewer k-points, on the structure relaxed from parallel spins. With the two compared states relaxed and with the full k-points, this state lies 9.8 meV per Co below parallel spins. The list leaves out further states, from +6.1 up.", "In its magnetic order, a distortion shifts atoms by up to 0.04 Å, which is averaged out in the structure that is given."]}}